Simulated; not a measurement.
{"subject": "a clean grain boundary", "material": "Ag (fcc)", "boundary": "Σ83 (735)[11-2] symmetric tilt boundary", "method": "Plane-wave PAW DFT in our DFT code, at 0 K, without vibrations or spin–orbit coupling. The cell is a periodic bicrystal of 60 atoms, with two equivalent boundaries about 14 Å apart. r²SCAN relaxed its atoms (to 0.01 eV/Å, from a shaken start in place of the program's test for saddles) and its third vector, with the other two held at r²SCAN's bulk lattice. The boundary's energy is the bicrystal's excess over the perfect crystal, on the same k-points in the plane. The work of separation is the energy to part one boundary into two faces in the same repeat, so it has no plastic work and no larger reconstruction. The faces are as the cut leaves them, and may keep part of the boundary. r²SCAN relaxed the faces on a coarser mesh, and their energy is on the bicrystal's. The values in PBEsol and RPBE are single points on r²SCAN's structures, scaled evenly to each method's own bulk volume. The bicrystal's mesh has 90 k-points, a Gaussian smearing of 0.15 eV is extrapolated to none, and the smooth cutoff's middle is 450 eV in r²SCAN, 450 eV in PBEsol and 450 eV in RPBE. The search for lower electronic states was on for these energies.", "search": "Potentials only proposed the structures. 1,398 trials, many with annealing, varied the grains' slide and the boundary's number of atoms, in repeats of up to 2 coincidence cells. Most ran on the learned potential NEP89, and the learned potential PET-MAD ranked the best. The first two searches, which were independent, ended on the same energy. r²SCAN relaxed 6 candidates, and this is the lowest that ended soundly, or the simplest within 0.003 J/m² plus 0.7% of it. The cut is the weakest that the potential found among 40 flat and wavy ones.", "lab_check": "This sort missed its lab check, of clean boundaries in metals. The median of three of our higher-energy boundaries stood for a polycrystal. The energies were measured hot, and ours are at 0 K. Works of separation are unchecked.", "our_tests": "These are of samples from all our crystals. Of 62 boundaries searched again, about three times as long and from other seeds, 4 fell by 3 to 5% in energy and no other by over 1%. In 30, grains 1.7 times as thick changed the energy by 1.3% on average (at most 6.5%), and the excess volume by 0.03 Å (10% of its mean). Relaxing 13 again, with no symmetry and the program's own tolerances and test for saddles, left 12 within 0.5%, while one grain of the other transformed. On six, VASP's r²SCAN was within 3% of our DFT code's in the work of separation, and in the energy within 4%, or 0.003 J/m² for a twin of 0.02.", "geometry": {"relation": "The upper grain is the lower one turned by 180° about the boundary's normal.", "disorientation_deg": 42.7, "lower_grain's_directions": {"x": "[11-2]", "y": "[-11 19 4]"}, "r²SCAN_lattice_constants_A": [4.105, 4.105, 4.105], "in_series": ["symmetric tilt about [11-2], at 143.8° (the tilt angle, which is 0° on (1-10))"]}, "boundary_energy_J_m2": {"r²SCAN": 0.548, "PBEsol": 0.665, "RPBE": 0.432}, "work_of_separation_J_m2": {"r²SCAN": 1.58, "PBEsol": 1.69, "RPBE": 0.88}, "agreement": "The methods agree on the sign of the boundary's energy, and span 43% of r²SCAN's value. The methods agree on the sign of the work of separation, and span 51% of r²SCAN's value.", "r²SCAN_plain_faces": {"about": "r²SCAN relaxed the perfect crystal's slab, 14 Å thick or more and in its smallest repeat, at the flat cut on this plane that the potential found weakest. Where the grains' planes differ, it's the mean of their two slabs. The work to those faces is the work of that cleaving less the boundary's energy.", "work_of_cleaving_the_perfect_crystal_J_m2": 2.13, "work_of_separation_to_those_faces_J_m2": 1.58}, "r²SCAN_form": {"about": "A bond joins atoms within 3.5 Å. An atom is disturbed if its nearest shells, of twelve or more atoms, lie, as a root mean square, over a tenth of the shortest bond from their places in either grain. A hole's radius is the distance from its middle to the nearest nucleus. Counts are for one boundary.", "excess_volume_A3_per_A2": 0.33, "repeat_in_coincidence_cells": 1, "repeat's_area_A2": 38.4, "the_boundary's_plane_is": "no mirror or glide plane", "disturbed_atoms_per_nm2": 31.3, "net_bonds_missing_per_nm2": 18.2, "bonds_cut_in_separation_per_nm2": 31.3, "shortest_distances_A": {"bicrystal": {"Ag–Ag": 2.68}, "bulk": {"Ag–Ag": 2.9}}, "roomiest_hole's_radius_A": {"bicrystal": 2.32, "bulk": 2.05}}, "r²SCAN_sites": {"about": "The 12 most disturbed of the boundary's unlike sites, and then the bulk's.", "columns": ["element", "height_over_the_boundary_A", "in_each_repeat", "bonds", "shortest_bond_A", "mean_bond_A", "voronoi_volume_A3", "bader_charge_e"], "rows": [["Ag", 0.71, 1, 9, 2.68, 2.77, 17.1, -0.05], ["Ag", -0.49, 1, 10, 2.68, 2.87, 18.1, -0.04], ["Ag", 0.69, 1, 12, 2.86, 3.01, 19.7, 0.02], ["Ag", -1.77, 1, 11, 2.68, 2.9, 18.1, 0.0], ["Ag", -0.72, 1, 11, 2.74, 2.95, 19.2, 0.01], ["Ag", -1.23, 1, 11, 2.78, 2.91, 18.5, 0.01], ["Ag", 1.78, 1, 11, 2.77, 2.89, 17.9, -0.02], ["Ag", -2.08, 1, 11, 2.82, 2.91, 18.3, 0.0], ["Ag", 1.44, 1, 10, 2.68, 2.84, 18.2, -0.01], ["Ag", 2.13, 1, 12, 2.79, 2.95, 18.4, 0.01], ["Ag", 2.67, 1, 11, 2.75, 2.91, 18.6, 0.01], ["Ag", -2.6, 1, 11, 2.83, 2.89, 18.2, 0.0], ["Ag", "bulk", null, 12, 2.9, 2.9, 17.3, 0.0]]}, "r²SCAN_other_forms": [{"repeat_in_coincidence_cells": 1, "boundary_energy_J_m2": 0.571, "excess_volume_A3_per_A2": 0.38}], "r²SCAN_structure": {"about": "The relaxed bicrystal, in Cartesian Å. One boundary lies at z = 13.85, and the other at about 0.", "cell": [[5.028, 0.0, 0.0], [-0.838, 7.634, 0.0], [0.0, 0.0, 27.695]], "atoms": ["Ag 1.32 1.56 0.69", "Ag 3.82 2.96 0.71", "Ag 3.85 0.32 1.44", "Ag 0.43 6.53 1.78", "Ag 2.96 5.19 2.13", "Ag 0.53 3.79 2.67", "Ag 2.97 2.42 3.24", "Ag 0.49 1.05 3.58", "Ag 2.13 7.26 4.05", "Ag -0.38 5.89 4.47", "Ag 2.14 4.53 4.94", "Ag 4.68 3.15 5.41", "Ag 2.15 1.76 5.87", "Ag 4.66 0.38 6.29", "Ag 1.31 6.63 6.74", "Ag 3.82 5.26 7.18", "Ag 1.32 3.88 7.67", "Ag 3.84 2.50 8.10", "Ag 1.31 1.12 8.55", "Ag 2.99 7.36 9.00", "Ag 0.48 5.99 9.43", "Ag 2.99 4.61 9.89", "Ag 0.49 3.22 10.39", "Ag 3.01 1.84 10.77", "Ag 0.46 0.45 11.25", "Ag 2.15 6.71 11.76", "Ag -0.38 5.38 12.08", "Ag 2.24 3.97 12.62", "Ag 4.69 2.46 13.13", "Ag 2.18 1.25 13.36", "Ag 2.87 6.07 14.53", "Ag 0.37 4.68 14.56", "Ag 0.33 7.31 15.29", "Ag 3.76 1.11 15.63", "Ag 1.23 2.44 15.97", "Ag 3.66 3.84 16.51", "Ag 1.22 5.22 17.09", "Ag 3.70 6.58 17.43", "Ag 2.05 0.37 17.90", "Ag 4.57 1.74 18.31", "Ag 2.05 3.10 18.79", "Ag -0.49 4.49 19.26", "Ag 2.04 5.88 19.72", "Ag -0.47 7.26 20.13", "Ag 2.88 1.00 20.59", "Ag 0.37 2.38 21.03", "Ag 2.87 3.76 21.51", "Ag 0.35 5.14 21.95", "Ag 2.88 6.52 22.40", "Ag 1.20 0.27 22.85", "Ag 3.71 1.64 23.28", "Ag 1.20 3.02 23.74", "Ag 3.70 4.41 24.24", "Ag 1.18 5.79 24.62", "Ag 3.73 7.18 25.10", "Ag 2.04 0.92 25.61", "Ag 4.57 2.25 25.93", "Ag 1.95 3.67 26.47", "Ag -0.50 5.18 26.98", "Ag 2.01 6.38 27.21"]}, "run_times": ["search for the boundary's low forms, on the learned potential NEP89 (in LAMMPS) and the learned potential PET-MAD, 2 runs: 296 to 428 s each on 16 vCPUs (AMD EPYC).", "r²SCAN relaxation of the bulk, in our DFT code (1 atoms): 17 s on 16 vCPUs (AMD EPYC).", "r²SCAN relaxation of one form of the boundary, with single points of it and of the perfect crystal, in our DFT code, 6 runs (56 to 60 atoms): 292 to 533 s each on 16 vCPUs (AMD EPYC, Intel Xeon, Intel Xeon 6975P-C).", "r²SCAN single points of the bicrystal and the perfect crystal, in our DFT code, 2 runs (56 to 60 atoms): 876 to 1,232 s each on 16 vCPUs (AMD EPYC 9755, Intel Xeon 6975P-C).", "search for the weakest cut, on the learned potential PET-MAD (60 atoms): 76 s on 16 vCPUs (AMD EPYC).", "r²SCAN relaxation and single point of the cleaved cell, in our DFT code, 2 runs (32 to 60 atoms): 168 to 1,116 s each on 16 vCPUs (AMD EPYC, AMD EPYC 9755).", "PBEsol relaxation of the bulk, in our DFT code (1 atoms): 20 s on 16 vCPUs (AMD EPYC).", "PBEsol single points of the bicrystal and the perfect crystal, in our DFT code (60 atoms): 555 s on 16 vCPUs (Intel Xeon).", "PBEsol single point of the cleaved cell, in our DFT code (60 atoms): 402 s on 16 vCPUs (Intel Xeon 6975P-C).", "RPBE relaxation of the bulk, in our DFT code (1 atoms): 13 s on 16 vCPUs (AMD EPYC).", "RPBE single points of the bicrystal and the perfect crystal, in our DFT code (60 atoms): 461 s on 16 vCPUs (Intel Xeon 6975P-C).", "RPBE single point of the cleaved cell, in our DFT code (60 atoms): 297 s on 16 vCPUs (AMD EPYC).", "search for the perfect crystal's weakest flat cut, on the learned potential PET-MAD (32 atoms): 26 s on 8 vCPUs (AMD EPYC)."]}